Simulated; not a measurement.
{"formula": "BaRhZn3", "space_group": "Imma", "property": "optical response and colour of a metal", "method": {"name": "r²SCAN", "program": "dft", "known_error": "In our tests on 21 metals, its reflectance near 633 nm missed the measured one by 4 percentage points in the median, but by 19 to 28 in copper, TiN and AuAl₂, and in an earlier test by 38 in VN."}, "notes": ["The spectrum is that of independent particles, without local fields or spin–orbit coupling. The free electrons' damping isn't calculated, but taken as 0.1 eV. The transitions between bands are smeared by 0.1 eV, and their lifetimes, which would smooth peaks and dips, are left out.", "A reflectance is a flat surface's at normal incidence, and the colour is that of its mirror reflection in daylight. They and ε are means over polarisations. The film is free-standing and has that mean ε, and the sunlight is AM1.5G. The sphere is far smaller than the wavelength, and a value for a range is a mean over photon energy.", "The lowest plasmon is taken as the first energy at which ε₁ rises through zero with an ε₂ under 2, or under 5 if that zero is sharp. The strongest peak of energy loss can lie far higher. Over 8 eV ε₁ often grazes zero, so the plasmon can be many eV wide, and another zero could have counted. Its energy hasn't been tested against measurement."], "structure": {"cell": {"a": 6.637, "b": 9.56, "c": 7.036}, "sites": [["Ba", "4e", 0, 0.25, 0.4208], ["Rh", "4a", 0, 0, 0], ["Zn", "4e", 0, 0.25, 0.928], ["Zn", "8g", 0.25, 0.541, 0.25]], "relaxed_in": "r²SCAN", "starting_structure": "a calculated one from the Open Quantum Materials Database"}, "values": {"unscreened_plasma_energy_of_free_electrons_eV": 3.29, "least_unscreened_plasma_energy_over_polarisations_eV": 2.81, "polarisation_of_plasmon_and_onset": "along b", "lowest_plasmon_eV": 11.35, "interband_onset_eV": null, "reflectance_percent": {"450 nm": 37, "550 nm": 44, "633 nm": 42, "650 nm": 42}, "permittivity_at_633_nm": {"ε1": 3.7, "ε2": 13}, "interband_ε2": {"0.5 eV": 34, "0.75 eV": 25, "1 eV": 19, "1.25 eV": 12, "1.5 eV": 11, "2 eV": 13, "3 eV": 8.8, "5 eV": 5.5}, "colour_CIELAB": {"L*": 72, "a*": -3, "b*": 7, "C*": 8}, "sunlight_absorbed_by_an_opaque_piece_percent": 53, "daylight_through_a_10_nm_film_percent": 36, "width_of_hyperbolic_range_eV": 0.0, "absorption_of_a_small_sphere_in_water_um2_per_um3": {"400 to 700 nm": 20, "700 to 1350 nm": 9.4}, "mean_interband_ε2_from_800_to_2500_nm": 19}, "ground_state": {"method": "r²SCAN", "program": "dft", "energy_above_hull_meV_per_atom": 0, "magnetic_order": "none"}, "notes_on_the_results": {"notes": ["The free electrons' plasma energy is 3.29 eV (2.8 along a, 3.9 along b and 3.1 along c). The plasmon is given for light polarised along b, where the crystal conducts best. That polarisation's ε₁ first rises through zero at 1.33 eV, but with an ε₂ of 14 that is too damped to count as a plasmon. The lowest zero that is sharp, or has little loss, is the plasmon at 11.35 eV.", "Up to 8 eV, the mean ε₂ of the transitions between bands has a local peak of 10 at 4.0 eV. For light polarised along b, the ε₂ of the transitions between bands is already over 1 at 0.3 eV, the lowest energy that is looked at, so no onset is given. A clear window, in which it stays under 1 just above the plasmon, is looked for only where the plasmon lies under 5 eV.", "At 633 nm, depending on the polarisation, it reflects 38% along a, 43% along b and 46% along c, a contrast of 8 points.", "The absorption of a small sphere of it in water has no strong, clear peak between 0.5 and 5 eV, but rises to 78 μm² per μm³ by 5 eV. The sphere's plasmon needs ε₁ near −3.5 and a small ε₂.", "From 2.14 eV to 2.61 eV, ε₁ is negative for one polarisation and positive for another, and that is the widest of several such stretches. But to count as hyperbolic it has to be larger in size than ε₂ in both, and no such range is 0.05 eV wide. Within that stretch it comes nearest at 2.40 eV, where ε is 4.2 + 9.3i along a, −1.6 + 11i along b and −1.7 + 11i along c."]}, "run_times": {"this_property": ["r²SCAN single point with independent-particle optics (10 atoms, 288 k-points, 84 empty bands, k·p interpolation between the k-points): 45 min on 4 vCPUs (AMD EPYC)."]}}